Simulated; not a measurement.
{"formula": "NiRuSe4", "space_group": "P2_1/c", "property": "lattice thermal conductivity", "of": {"temperature_K": 300}, "method": {"name": "the phonons' Boltzmann equation with three-phonon, four-phonon and isotope scattering but none by electrons or spins, and wave-like tunnelling between branches, on forces from r²SCAN", "program": "The DFT code, phono3py 4.13 and FourPhonon 1.3, with our own scripts for the force constants", "known_error": "In our test of r²SCAN near 300 K on 44 crystals that are bonded in three dimensions, it lay typically 13% above single crystals' measured values and 50% above polycrystals', and one in ten was off by a factor of 2. None of those was a metal or a magnet, or held hydrogen."}, "notes": ["The conductivity is a mean over directions, for the perfect lattice as it is at 0 K, whether or not that survives to this temperature.", "The force constants were fitted to the forces in 118 randomly displaced supercells, without the long-range forces of Born charges, for which the crystal's gap in r²SCAN is too narrow.", "The forces are those of the antiferromagnetic state that was calculated, at 0 K. Heat that the spins carry is left out, and so is their scattering of phonons. That scattering would lower the lattice's part, above all where the spins are disordered. In our test at 300 K, MnF₂, MnO and MnTe, and NiO and Fe₂O₃ with a U, came out at 0.7 to 1.4 times their measured conductivities, but Cr₂O₃ at 3.4 times.", "The strongest bonds set the cubic forces' share, which says little of a loosely held atom.", "The carriers' medians are weighted by the heat that each mode carries, and that of the free path needn't be the product of the other two. These medians follow whichever modes still carry the heat, so more scattering can raise them.", "Branches are counted from the lowest at each wavevector.", "The phonons' mesh has 729 wavevectors, and a listed mode's share of the heat is that of all its equivalent wavevectors together. The modes nearest Γ also stand for the longer waves that the mesh misses, so their shares, and those of the lowest frequencies, depend on the mesh.", "Tunnelling between branches is in the conductivity, and is left out of the shares of the heat and of the medians.", "The grains' walls are taken to scatter every phonon. The values by axis within one grain include tunnelling.", "The crystal is taken as perfectly ordered, and any mixing of its elements on one kind of site, as in a solid solution, would usually lower the conductivity, and greatly if their masses differ widely.", "As calculated, the crystal has no gap, or one of under 0.1 eV. Heat that electrons carry, which is most of a good metal's, is left out, and so is their scattering of phonons.", "An element's sites are numbered in the order in which the structure lists them.", "The heat capacity and the diffusivity too are the vibrations' alone.", "Wavevectors q are in the reciprocal axes of the conventional cell.", "The remaining notes are on the crystal's structure and ground state.", "r²SCAN's large moments can open a gap in a chalcogenide or pnictide of Fe, Co or Ni that is really a metal, as FeSe is, though a real gap may also be over twice as wide.", "r²SCAN can choose the wrong magnetic order, or give one to a crystal that really has none."], "structure": {"cell": {"a": 6.002, "b": 6.006, "c": 6.004, "beta": 90.21}, "sites": [["Ni", "2a", 0, 0, 0], ["Ru", "2d", 0.5, 0, 0.5], ["Se", "4e", 0.1194, 0.115, 0.3866], ["Se", "4e", 0.3871, 0.6204, 0.3789]], "relaxed_in": "r²SCAN", "starting_structure": "a calculated one, made by putting other elements into a structure from the Materials Project or the Crystallography Open Database and relaxing it with the learned potential PET-OMat"}, "values": {"conductivity_W_per_m_K": 10, "conductivity_by_axis_W_per_m_K": {"a": 9.3, "b": 11, "c": 11}, "principal_conductivities_W_per_m_K": [9.0, 11, 11], "isotopically_pure_conductivity_W_per_m_K": 11, "conductivity_in_100_nm_grains_W_per_m_K": 7.2, "conductivity_by_axis_within_one_100_nm_grain_W_per_m_K": {"a": 6.5, "b": 7.5, "c": 7.6}, "frequency_below_which_heat_is_carried_in_100_nm_grains_cm-1": {"50%": 95, "90%": 158}, "percent_of_heat_by_the_lowest_three_branches_in_100_nm_grains": 57, "lattice_thermal_diffusivity_mm2_per_s": 4.8, "isochoric_heat_capacity_MJ_per_m3_K": 2.15, "heat_carriers": {"median_free_path_nm": 33, "median_speed_km_per_s": 2.6, "median_lifetime_ps": 14, "percent_of_heat_capacity_that_carries_half_the_heat": 3.4}, "frequency_below_which_heat_is_carried_cm-1": {"50%": 86, "90%": 150}, "percent_of_heat_by_frequency_cm-1": {"0 to 20": 5, "20 to 40": 9, "40 to 60": 14, "60 to 80": 18, "80 to 100": 18, "100 to 120": 11, "120 to 140": 10, "140 to 160": 7, "160 to 180": 4, "over 180": 3}, "percent_of_heat_by_branch": {"1": 24, "2": 21, "3": 21, "4": 7, "5": 5, "6": 3, "7 to 36": 20}, "modes_that_carry_the_most_heat": [{"branch": 3, "at": "q = (0, 1/9, 1/9)", "equivalent_wavevectors": 4, "frequency_cm-1": 46, "speed_km_per_s": 5.1, "lifetime_ps": 32, "percent_of_heat": 1.4}, {"branch": 3, "at": "q = (1/9, 1/9, 1/9)", "equivalent_wavevectors": 4, "frequency_cm-1": 54, "speed_km_per_s": 4.9, "lifetime_ps": 30, "percent_of_heat": 1.0}, {"branch": 2, "at": "q = (0, 1/9, 0)", "equivalent_wavevectors": 2, "frequency_cm-1": 19, "speed_km_per_s": 3.1, "lifetime_ps": 110, "percent_of_heat": 1.0}, {"branch": 3, "at": "q = (1/9, 1/9, 0)", "equivalent_wavevectors": 4, "frequency_cm-1": 45, "speed_km_per_s": 5.0, "lifetime_ps": 25, "percent_of_heat": 1.0}, {"branch": 2, "at": "q = (0, 0, 1/9)", "equivalent_wavevectors": 2, "frequency_cm-1": 19, "speed_km_per_s": 3.0, "lifetime_ps": 120, "percent_of_heat": 1.0}, {"branch": 3, "at": "q = (0, 1/9, 0)", "equivalent_wavevectors": 2, "frequency_cm-1": 35, "speed_km_per_s": 5.6, "lifetime_ps": 32, "percent_of_heat": 0.9}, {"branch": 3, "at": "q = (0, 0, 1/9)", "equivalent_wavevectors": 2, "frequency_cm-1": 35, "speed_km_per_s": 5.5, "lifetime_ps": 29, "percent_of_heat": 0.8}, {"branch": 1, "at": "q = (1/9, 1/9, 0)", "equivalent_wavevectors": 4, "frequency_cm-1": 26, "speed_km_per_s": 3.0, "lifetime_ps": 54, "percent_of_heat": 0.8}], "heat_capacity_weighted_anharmonic_linewidth_percent_of_frequency": 0.35, "cubic_forces_at_classical_thermal_displacements_percent_of_harmonic": 13, "four_phonon_percent_of_heat_carrying_phonons_scattering": 7, "tunnelling_percent_of_conductivity": 1}, "ground_state": {"method": "r²SCAN", "program": "dft", "energy_above_hull_meV_per_atom": 8, "magnetic_order": "antiferromagnetic"}, "notes_on_the_results": {"notes": ["The direction of the lowest principal value lies 20° from a.", "The conductivity would be 10% higher without four-phonon scattering, and 2% higher in the relaxation-time approximation.", "Our own correction for the longest sound waves, which phono3py's mesh samples poorly, gives 7% of the conductivity.", "By the fitted force constants, the lowest optical mode at Γ is 110 cm⁻¹, moving the atoms mostly along a, with 68% of its kinetic energy on Se (62% on Se1) and 29% on Ru; and the lowest mode of the waves that double the cell, at q = (1/2, 0, 0), is 72 cm⁻¹, moving the atoms mostly along c, with 63% of its kinetic energy on Se (58% on Se2) and 37% on Ru. A mode can be low because its atoms are heavy, so these shares needn't show which atom is held most loosely.", "A separate calculation of its harmonic spectrum, by frozen waves, found no imaginary mode at its own wavevectors."]}, "run_times": {"this_property": ["Drawing of randomly displaced supercells: 2 s on 4 vCPUs (AMD EPYC).", "r²SCAN single point, 122 runs (spin-polarised): from 33 s (36 atoms, 24 k-points) to 6.4 min (60 atoms, 18 k-points) on 16 vCPUs, summing to 3.3 h.", "phono3py and FourPhonon, phonon Boltzmann transport with three-phonon scattering and randomly sampled four-phonon processes, after a fit of force constants to given forces (12 atoms, 729 three-phonon q-points): 7.7 min on 16 vCPUs (AMD EPYC).", "Together these used 54 vCPU-hours."]}}